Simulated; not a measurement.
{"formula": "CaC2", "space_group": "C2/m", "property": "electronic permittivity and Born charges", "method": {"name": "HSE06 perturbation theory, with the ions held, on the structure from r²SCAN", "program": "dft", "known_error": "In our tests of HSE06 on 19 crystals without moments, the electronic permittivity was typically 2% from the measured one, and at worst 35% too low."}, "notes": ["The indices and the reflectance, at normal incidence, hold well below the gap and above the vibrations, and the polarisability is by Clausius and Mossotti's relation. A single permittivity is a mean over directions, and the single index and the reflectance follow from the mean electronic permittivity. The principal indices are listed lowest first, and the birefringence is their spread.", "Tensors have x along a and y in the plane of a and b, and a Born tensor is that of the atom at its site's listed position, with a row for each direction of the field. An element's sites are numbered in the structure's order.", "The structure's stability wasn't tested in HSE06.", "The remaining notes are on the crystal's structure and ground state.", "The gap in r²SCAN is typically 20 to 30% too narrow, by our tests."], "values": {"electronic_permittivity": 3.52, "refractive_index": 1.88, "principal_refractive_indices": [1.794, 1.911, 1.922], "birefringence": 0.128, "reflectance_below_the_gap": 0.093, "electronic_polarisability_Å3_per_formula_unit": 5.28, "electronic_permittivity_tensor": [[3.69, 0, -0.01], [0, 3.22, 0], [-0.01, 0, 3.65]], "born_charges_e": [{"site": "Ca", "mean": 2.27, "tensor": [[2.25, 0, 0.01], [0, 2.26, 0], [0.08, 0, 2.3]]}, {"site": "C1", "mean": -1.15, "tensor": [[-1.18, 0, 0.11], [0, -1.11, 0], [-0.03, 0, -1.15]]}, {"site": "C2", "mean": -1.12, "tensor": [[-1.06, 0, -0.12], [0, -1.15, 0], [-0.05, 0, -1.15]]}]}, "measured": ["Measured on CaC2 (tetragonal, I4/mmm): refractive index 1.75 (at 589 nm, 298 K).", "Measured on CaC2 (I4/mmm): refractive index 1.75.", "Measured on CaC2 (tetragonal, I4/mmm): refractive index 1.75 (at 589 nm, single value).", "Measured on CaC2 (orthorhombic): size of the birefringence 0.05."], "structure": {"cell": {"a": 7.172, "b": 3.824, "c": 7.393, "beta": 107.03}, "sites": [["Ca", "4i", 0.2033, 0, 0.2465], ["C", "4i", 0.0792, 0, 0.5641], ["C", "4i", 0.4516, 0, 0.058]], "relaxed_in": "r²SCAN", "starting_structure": "a calculated one from the Materials Project"}, "ground_state": {"method": "r²SCAN", "program": "dft", "energy_above_hull_meV_per_atom": 90, "magnetic_order": "none"}, "run_times": {"this_property": ["HSE06 single point (6 atoms, 24 k-points): 6 s on 16 vCPUs (Intel Xeon).", "HSE06 DFPT permittivity and Born charges with their ground state (6 atoms, 24 k-points, 24-point k-mesh for the field's response in a reduced basis, 400-point k-mesh for the sum of the electric susceptibility, 32-point k-mesh for the exact exchange in that response): 7.7 min on 16 vCPUs (AMD EPYC).", "Together these used 2.1 vCPU-hours."]}}